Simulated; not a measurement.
{"material": "amorphous SiO₂/largely crystalline HfO₂ with an oxide layer of 75% V and 25% Sc", "family": "dipole layers between amorphous silica and largely crystalline hafnia", "design": {"dopant": "V", "codopant": "Sc", "share": 25}, "added_cations_1e14_per_cm2": {"Sc": 1.81, "V": 5.44}, "method": "Learned potentials made this structure. NEP89 quenched the two films, and PET-MAD relaxed them, and then, with every mass set to 25 u, melted the middle of the stack at 5000 K, held it at 3200 K for 4.5 ps, cooled it to 1400 K in 9 ps and then to 100 K, and relaxed it. r²SCAN at 500 eV (PAW, Γ point, dipole correction) then relaxed it for up to 12 steps, towards 0.12 eV/Å. Atoms tagged 0 stayed where the potentials put them, and those tagged 2 moved as one body. The undoped stacks' and crystalline oxides' values were calculated beforehand in the DFT code, with the same PAW files. A threshold shift is the vacuum step of a blank, which is the same stack with a layer of HfO₂, less this stack's.", "check_against_measurements": "This method missed its check: for six elements, differences between mean shifts were 0.32 V off, where 0.25 was allowed and predicting no change gives 0.44. That supports a large change's direction, and not its size. The other quantities are unchecked. Measured with Sc alone, in other stacks: −0.05 V for a whole film of its oxide, with fixed charge taken out (Adachi et al., ECS Transactions 11(4), 157, 2007). No measured shift was compared for V.", "limits": "There is no silicon channel, gate metal or fixed charge, and the layer was put at the interface by hand. The potentials have no explicit long-range electrostatics. PET-MAD's energies favour large dipoles more than r²SCAN's do, so it probably exaggerates differences between layers. The slab's free faces can set its gap. The melt's height is fixed by an assumed volume for each oxide, which the added thickness mostly repeats.", "note": "This is one small glass. Its step scatters from glass to glass by 0.6 to 1.2 V, depending on the layer, so only the mean of many is a prediction. A state's shares are as the DFT code divides it among the atoms, and another division would give other shares.", "zero_of_the_shifts": "The blank only adds HfO₂ to HfO₂, which should shift nothing, yet its vacuum step lies 0.26 ± 0.05 V from that of the stack with no layer, for an unknown cause. So the zero of these shifts is unsure by about that much, and those from the blank were mostly more negative than the measured ones. This layer's mean shift is negative from the blank and positive from the stack with no layer, so the calculation doesn't show which way it moves a threshold.", "threshold_shift_of_all_cells_V": {"mean": -0.127, "standard_error": 0.072, "cells": 121, "mean_from_the_stack_with_no_layer": 0.141}, "r2SCAN": {"vacuum_step_hafnia_less_silica_eV": -1.558, "slab_gap_eV": 2.04, "highest_filled_state_shares": {"O": 0.96, "Si": 0.0, "Hf": 0.04, "V": 0.0, "Sc": 0.0}, "lowest_empty_state_shares": {"O": 0.25, "Si": 0.0, "Hf": 0.02, "V": 0.73, "Sc": 0.0}, "threshold_shift_V": -0.283, "largest_force_left_eV_per_angstrom": 0.086, "dopants": {"Sc": {"effective_coordination_number": 4.69, "oxygen_bond_angstrom": 2.054, "share_of_its_oxygens_on_Si": 0.2, "share_of_its_oxygens_on_Hf": 0.5}, "V": {"effective_coordination_number": 3.78, "oxygen_bond_angstrom": 1.725, "share_of_its_oxygens_on_Si": 0.17, "share_of_its_oxygens_on_Hf": 0.61}}, "Si_O_Si_bridges": 44, "oxygens_on_one_Si": 8, "O_O_bonds": 0}, "structure_from_the_learned_potentials": {"cell_angstrom": [10.5, 10.5, 30.0], "elements": "O Si O Si O O Si Si O Si O Si O O O O Si O O O O Si Si O O O Si O O O O O Si O O O O Si O O O O Si O O Si Si Si O O O Si O O Si O O O O O O Si Si O O O O O Si Si Si Si O Hf O O Hf O O O Hf Hf O O O Hf O Hf O Hf O O Hf O O O O Hf O O O O O Hf Hf O O Hf Hf O O Hf Hf O Hf O O Hf O O O O O O O O Hf O Hf O Hf O O O O O O Hf O O O Hf Hf Hf O V O O O O O O O V V V O O O O O V O Sc O V O O Sc O", "tags": "00111000011111000101011110011001010101110110101111110011011000000000001111222222211212111121222212111111212122222222212111122221112212121111211111111111111111111111111111", "positions_angstrom": [[10.264, 2.8, 5.546], [2.263, 7.018, 7.09], [4.798, 5.14, 12.149], [6.754, 1.803, 13.366], [3.989, 8.172, 10.498], [3.798, 2.827, 8.335], [10.419, 5.594, 7.586], [8.931, 3.667, 6.054], [3.517, 6.931, 6.087], [5.811, 6.193, 12.854], [5.896, 9.938, 10.954], [4.116, 2.413, 9.855], [8.967, 4.326, 11.297], [3.767, 0.795, 10.0], [2.628, 7.058, 8.671], [5.298, 7.05, 7.911], [6.586, 6.3, 8.503], [0.788, 0.015, 13.641], [7.691, 7.498, 8.568], [8.911, 6.8, 10.792], [1.378, 5.684, 6.907], [0.991, 1.114, 12.42], [5.008, 8.745, 11.615], [9.198, 2.228, 9.948], [0.839, 0.304, 11.046], [4.754, 1.205, 6.394], [3.985, 2.627, 6.731], [4.221, 9.157, 12.941], [2.467, 1.748, 12.791], [5.816, 10.239, 8.364], [1.142, 0.468, 6.176], [2.896, 5.989, 15.899], [9.658, 3.0, 8.616], [3.363, 0.347, 14.75], [2.437, 2.69, 6.182], [5.752, 2.048, 9.926], [10.167, 6.987, 8.362], [7.939, 5.567, 11.166], [3.399, 3.441, 10.883], [7.479, 0.451, 13.923], [7.506, 3.908, 5.268], [1.366, 8.272, 10.655], [5.394, 0.429, 9.798], [3.308, 9.922, 7.486], [10.339, 2.263, 12.374], [5.055, 7.336, 6.324], [0.574, 9.556, 10.055], [9.071, 7.619, 9.408], [6.764, 5.564, 9.984], [7.652, 2.227, 12.113], [9.516, 9.109, 9.863], [3.276, 4.762, 11.857], [1.452, 8.335, 6.582], [1.031, 9.946, 8.582], [2.628, 7.356, 10.24], [5.178, 1.49, 12.969], [5.306, 8.948, 6.1], [2.534, 5.959, 11.065], [7.28, 5.546, 12.656], [5.923, 6.235, 5.458], [10.247, 4.506, 8.768], [1.723, 9.815, 7.161], [6.281, 4.722, 6.03], [6.855, 5.044, 7.519], [4.933, 3.802, 6.102], [8.547, 2.899, 7.437], [9.44, 5.187, 6.364], [0.447, 2.175, 8.031], [0.943, 2.064, 6.461], [4.836, 10.209, 7.058], [3.77, 1.642, 13.778], [9.042, 2.738, 11.48], [9.052, 9.477, 15.72], [10.06, 5.864, 17.002], [0.584, 6.382, 24.668], [0.578, 8.823, 24.73], [9.333, 2.435, 24.307], [2.329, 6.431, 22.71], [4.079, 6.38, 24.667], [2.33, 1.183, 22.726], [2.329, 7.677, 24.299], [5.591, 6.826, 20.668], [9.972, 3.613, 17.43], [9.33, 9.156, 22.917], [4.02, 10.415, 21.074], [5.832, 2.435, 24.307], [1.032, 7.638, 20.632], [0.139, 3.944, 19.476], [6.74, 2.897, 14.568], [2.497, 7.767, 17.206], [5.827, 6.435, 22.709], [1.06, 5.564, 18.368], [0.582, 5.018, 23.192], [2.33, 3.901, 22.91], [7.581, 8.824, 24.732], [0.581, 3.58, 24.726], [7.597, 0.299, 20.952], [9.33, 7.679, 24.3], [8.781, 2.939, 19.729], [4.559, 3.91, 17.413], [7.583, 7.584, 20.571], [6.251, 5.929, 18.935], [6.006, 0.622, 16.208], [9.567, 6.938, 20.614], [4.08, 10.27, 23.208], [0.531, 10.233, 21.053], [9.333, 6.431, 22.713], [2.44, 6.089, 20.415], [7.582, 10.271, 23.21], [5.832, 3.906, 22.912], [7.582, 1.138, 24.685], [2.331, 2.433, 24.308], [0.58, 10.27, 23.208], [9.334, 3.901, 22.908], [7.584, 5.018, 23.189], [0.584, 1.136, 24.684], [4.079, 8.822, 24.728], [9.594, 1.1, 20.547], [4.082, 1.136, 24.683], [9.476, 0.764, 18.447], [5.822, 2.818, 20.152], [7.219, 3.012, 17.582], [0.625, 2.316, 20.388], [5.832, 9.16, 22.92], [7.584, 3.58, 24.722], [5.831, 1.187, 22.726], [5.83, 7.678, 24.299], [7.253, 9.375, 17.446], [5.74, 0.969, 20.62], [5.133, 0.534, 18.659], [4.08, 5.017, 23.191], [2.33, 9.156, 22.917], [7.41, 5.095, 21.172], [9.331, 1.182, 22.727], [9.093, 5.588, 19.13], [7.579, 6.383, 24.663], [2.11, 9.142, 18.582], [7.106, 4.141, 19.516], [0.53, 5.202, 21.027], [8.768, 1.559, 16.066], [4.08, 3.578, 24.724], [5.667, 2.582, 16.164], [7.554, 7.532, 18.425], [2.309, 9.308, 20.534], [5.197, 6.535, 14.288], [2.054, 4.783, 15.061], [0.446, 5.274, 15.176], [8.281, 6.618, 16.823], [6.025, 7.553, 11.976], [4.034, 2.751, 14.922], [2.407, 8.411, 15.105], [5.644, 8.467, 19.044], [6.583, 8.755, 14.964], [7.48, 10.046, 15.428], [5.525, 9.649, 17.792], [1.849, 10.031, 14.941], [4.204, 5.304, 21.061], [9.394, 8.272, 18.957], [2.57, 3.919, 19.263], [3.377, 6.312, 18.431], [2.095, 3.703, 16.455], [3.04, 4.569, 17.794], [1.153, 10.424, 16.379], [4.598, 8.338, 14.661], [4.321, 8.818, 16.772], [8.858, 2.241, 17.501], [0.52, 7.648, 16.821], [2.489, 4.568, 13.315], [10.1, 9.449, 17.443], [3.676, 7.746, 20.68]]}, "structure_after_r2SCAN": {"cell_angstrom": [10.5, 10.5, 30.0], "elements": "O Si O Si O O Si Si O Si O Si O O O O Si O O O O Si Si O O O Si O O O O O Si O O O O Si O O O O Si O O Si Si Si O O O Si O O Si O O O O O O Si Si O O O O O Si Si Si Si O Hf O O Hf O O O Hf Hf O O O Hf O Hf O Hf O O Hf O O O O Hf O O O O O Hf Hf O O Hf Hf O O Hf Hf O Hf O O Hf O O O O O O O O Hf O Hf O Hf O O O O O O Hf O O O Hf Hf Hf O V O O O O O O O V V V O O O O O V O Sc O V O O Sc O", "tags": "00111000011111000101011110011001010101110110101111110011011000000000001111222222211212111121222212111111212122222222212111122221112212121111211111111111111111111111111111", "positions_angstrom": [[10.264, 2.8, 5.546], [2.263, 7.018, 7.09], [4.792, 5.072, 12.139], [6.594, 1.805, 13.313], [3.971, 8.222, 10.444], [3.798, 2.827, 8.335], [10.419, 5.594, 7.586], [8.931, 3.667, 6.054], [3.517, 6.931, 6.087], [5.75, 6.174, 12.845], [5.887, 9.949, 10.963], [4.098, 2.4, 9.849], [8.906, 4.324, 11.315], [3.754, 0.784, 9.991], [2.628, 7.058, 8.671], [5.298, 7.05, 7.911], [6.586, 6.3, 8.503], [0.642, -0.034, 13.574], [7.691, 7.498, 8.568], [8.902, 6.797, 10.793], [1.378, 5.684, 6.907], [0.851, 1.098, 12.391], [4.964, 8.764, 11.591], [9.152, 2.243, 9.942], [0.757, 0.324, 11.001], [4.754, 1.205, 6.394], [3.985, 2.627, 6.731], [4.133, 9.175, 12.892], [2.308, 1.754, 12.748], [5.816, 10.239, 8.364], [1.142, 0.468, 6.176], [2.75, 5.921, 15.857], [9.658, 3.0, 8.616], [3.191, 0.308, 14.678], [2.437, 2.69, 6.182], [5.733, 2.047, 9.928], [10.167, 6.987, 8.362], [7.907, 5.584, 11.179], [3.359, 3.427, 10.863], [7.291, 0.437, 13.866], [7.506, 3.908, 5.268], [1.349, 8.281, 10.653], [5.383, 0.429, 9.794], [3.308, 9.922, 7.486], [10.186, 2.224, 12.391], [5.055, 7.336, 6.324], [0.547, 9.552, 10.038], [9.068, 7.61, 9.403], [6.742, 5.582, 9.993], [7.52, 2.248, 12.082], [9.496, 9.102, 9.851], [3.257, 4.748, 11.832], [1.452, 8.335, 6.582], [1.031, 9.946, 8.582], [2.622, 7.38, 10.229], [5.018, 1.496, 12.908], [5.306, 8.948, 6.1], [2.565, 5.995, 11.074], [7.251, 5.593, 12.67], [5.923, 6.235, 5.458], [10.247, 4.506, 8.768], [1.723, 9.815, 7.161], [6.281, 4.722, 6.03], [6.855, 5.044, 7.519], [4.933, 3.802, 6.102], [8.547, 2.899, 7.437], [9.44, 5.187, 6.364], [0.447, 2.175, 8.031], [0.943, 2.064, 6.461], [4.836, 10.209, 7.058], [3.61, 1.612, 13.72], [8.929, 2.735, 11.47], [8.867, 9.484, 15.688], [9.884, 5.818, 16.871], [0.325, 6.331, 24.573], [0.32, 8.773, 24.635], [9.074, 2.385, 24.212], [2.07, 6.38, 22.615], [3.82, 6.33, 24.572], [2.072, 1.133, 22.631], [2.071, 7.626, 24.204], [5.372, 6.746, 20.568], [9.782, 3.578, 17.34], [9.071, 9.105, 22.822], [3.772, 10.362, 20.981], [5.574, 2.385, 24.212], [0.802, 7.59, 20.549], [-0.071, 3.898, 19.385], [6.552, 2.88, 14.532], [2.313, 7.714, 17.131], [5.568, 6.384, 22.614], [0.837, 5.529, 18.28], [0.324, 4.968, 23.096], [2.072, 3.851, 22.815], [7.322, 8.773, 24.637], [0.322, 3.53, 24.631], [7.343, 0.248, 20.853], [9.071, 7.629, 24.205], [8.568, 2.906, 19.65], [4.361, 3.855, 17.37], [7.36, 7.514, 20.463], [6.027, 5.866, 18.81], [5.833, 0.566, 16.129], [9.348, 6.892, 20.518], [3.822, 10.219, 23.113], [0.27, 10.181, 20.95], [9.074, 6.381, 22.618], [2.209, 6.037, 20.336], [7.323, 10.221, 23.115], [5.573, 3.855, 22.818], [7.323, 1.088, 24.59], [2.072, 2.383, 24.213], [0.322, 10.22, 23.113], [9.076, 3.851, 22.813], [7.325, 4.967, 23.094], [0.325, 1.086, 24.589], [3.82, 8.771, 24.633], [9.352, 1.066, 20.455], [3.823, 1.085, 24.588], [9.237, 0.713, 18.345], [5.606, 2.75, 20.041], [7.039, 2.949, 17.488], [0.405, 2.259, 20.286], [5.573, 9.109, 22.825], [7.325, 3.53, 24.627], [5.572, 1.137, 22.631], [5.571, 7.627, 24.204], [7.031, 9.279, 17.349], [5.492, 0.912, 20.535], [4.917, 0.474, 18.564], [3.822, 4.967, 23.096], [2.071, 9.106, 22.822], [7.098, 5.034, 21.068], [9.073, 1.132, 22.632], [8.856, 5.556, 19.035], [7.32, 6.332, 24.568], [1.885, 9.076, 18.502], [6.877, 4.079, 19.404], [0.277, 5.156, 20.936], [8.66, 1.589, 15.93], [3.821, 3.528, 24.629], [5.472, 2.529, 16.112], [7.355, 7.43, 18.31], [2.072, 9.257, 20.456], [5.073, 6.5, 14.256], [1.92, 4.727, 14.989], [0.316, 5.228, 15.061], [8.096, 6.54, 16.706], [5.933, 7.544, 11.979], [3.854, 2.708, 14.878], [2.241, 8.351, 15.016], [5.423, 8.401, 18.969], [6.433, 8.695, 14.854], [7.283, 9.998, 15.348], [5.324, 9.577, 17.724], [1.687, 9.976, 14.877], [3.961, 5.244, 20.969], [9.189, 8.201, 18.843], [2.323, 3.882, 19.176], [3.166, 6.263, 18.364], [1.92, 3.636, 16.377], [2.839, 4.524, 17.712], [1.007, 10.378, 16.318], [4.428, 8.295, 14.588], [4.133, 8.758, 16.69], [8.682, 2.199, 17.394], [0.344, 7.597, 16.706], [2.428, 4.548, 13.263], [9.949, 9.394, 17.386], [3.443, 7.69, 20.59]]}, "run_times": ["melt and quench of 2 cells with the learned potential PET-MAD, 64 runs (170 atoms): 3,135 to 6,532 s each on 4 vCPUs (AMD EPYC).", "r²SCAN relaxation, 127 runs (170 atoms): 95 to 1,466 s each on 16 vCPUs (AMD EPYC, Intel Xeon).", "HSE06 single point, 4 runs (170 atoms): 606 to 835 s each on 16 vCPUs (AMD EPYC)."]}